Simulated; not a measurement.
{"formula": "SiSeS", "space_group": "P2_1/c", "property": "point defect", "of": {"defect": "P on Si's site"}, "method": {"name": "HSE06 supercell at one k-point, with the atoms held where r²SCAN+rVV10 left them after a search in PBEsol, and corrected for its size", "program": "VASP 6.6.1, with our DFT code for the band gap and the permittivities, and pydefect 0.10.1 for the correction", "known_error": "Twenty donors' levels were 0.13 eV from measured ones on average, but the eight deeper than 0.1 eV were 0.3 off and the worst 1.2."}, "notes": ["Charges from +1 to −1 were calculated, in a supercell of 48 atoms whose images lie 10.8 Å apart. There, at one mean-value k-point, away from Γ, VASP relaxed nine defect structures with PBEsol, and then, with r²SCAN+rVV10, the best at each charge that the defect held. A relaxation stops, often at its first step in the second functional, once it is predicted to gain under 4 meV more in the first or 8 meV in the second, and that gain is counted. One that runs out of steps may have up to 50 meV left. The size correction (after Kumagai and Oba) uses a static permittivity of 4.3 to 7.4 by axis.", "Only the nearest neighbours are listed, so longer bonds may be left out.", "The remaining notes are on the crystal's structure and ground state.", "The gap in r²SCAN+rVV10 is typically 20 to 30% too narrow, by our tests."], "caution": "Some of these results are doubtful; see the notes after them.", "structure": {"cell": {"a": 6.657, "b": 7.685, "c": 6.173, "beta": 108.12}, "sites": [["Si", "4e", 0.1267, 0.1316, 0.1242], ["Se", "4e", 0.2684, 0.129, 0.5122], ["S", "4e", 0.2099, 0.6148, 0.5143]], "relaxed_in": "r²SCAN+rVV10", "starting_structure": "a calculated one, made by putting other elements into a structure from the Materials Project or the Crystallography Open Database and relaxing it with the learned potential PET-OMat"}, "values": {"host_band_gap_eV": 3.69, "stable_charges": [1, 0, -1], "transition_levels": [{"charges": "+1/0", "above_valence_band_eV": 2.08, "below_conduction_band_eV": 1.62}, {"charges": "0/-1", "above_valence_band_eV": 2.09, "below_conduction_band_eV": 1.6}]}, "ground_state": {"method": "r²SCAN+rVV10", "program": "our DFT code", "energy_above_hull_meV_per_atom": 5, "magnetic_order": "none"}, "notes_on_the_results": {"notes": ["VASP then ran HSE06 on three of the defect's structures and on the perfect cell, with the atoms held. Those are the states that were stable in r²SCAN or might become so, and the hybrid hasn't tested any other charge. The valence-band top is the perfect cell's highest level, moved by r²SCAN's step from its k-point to the true top, and the gap of 3.7 eV is HSE06's by our DFT code.", "As the Fermi level rises through the gap, the defect's charge goes from +1 to 0, then −1. (+1/0) lies 2.08 eV above the valence-band top and 1.62 eV below the conduction-band bottom. (0/−1) lies 2.09 eV above the valence-band top and 1.60 eV below the conduction-band bottom.", "Counting from the valence-band top, the study from r²SCAN+rVV10's energies, in the same gap, has (+1/0) at 1.92 eV; (0/−1) at 2.05 eV.", "At a charge of +1, it has 2 S at 2.07 Å and 2 Se at 2.23 Å, where Si had 2 S at 2.14 Å and 2 Se at 2.28 Å. At a charge of 0, with one unpaired electron and 93% of the atoms' spin on one S, two Se and one P, it has 2 S at 2.10 to 2.28 Å and 2 Se at 2.32 to 2.36 Å, where Si had 2 S at 2.14 Å and 2 Se at 2.28 Å, and lies 0.3 Å off the site. At a charge of −1, it has 1 S at 2.13 Å and 2 Se at 2.36 to 2.40 Å, where Si had 2 S at 2.14 Å and 2 Se at 2.28 Å (of which 1 S is now 2.77 Å away), and lies 0.5 Å off the site, and one S atom has moved 0.9 Å away from the defect's site.", "The charge 0 is stable by only 0.01 eV, which is within this method's error, so it may not be stable at all. HSE06 often makes so wide a gap too narrow, by a few tenths of an eV or, in the widest, by over 2 eV, so levels may lie further from one edge or both than is given, and one just inside the true gap may be missed."]}, "run_times": {"this_property": ["Our DFT code, r²SCAN single point, 2 runs (12 atoms): 4 s (36 k-points) and 11 s (144 k-points) on 4 vCPUs (AMD EPYC).", "Our DFT code, r²SCAN single point with band energies (12 atoms, 36 k-points, bands at 99 k-points): 10 s on 16 vCPUs (Intel Xeon).", "Our DFT code, r²SCAN single point with band energies, 3 runs (12 atoms): from 9 s (36 k-points, bands at 15 k-points) to 19 s (72 k-points, bands at 4 k-points) on 4 vCPUs, summing to 43 s.", "Our DFT code, HSE06 single point with band energies (12 atoms, 20 k-points, bands at 3 k-points): 81 s on 16 vCPUs (AMD EPYC).", "Our DFT code, r²SCAN DFPT Γ-point phonons, permittivity and Born charges with their ground state (12 atoms, 36 k-points, further k-points of its own for the field's response): 29 s on 16 vCPUs (AMD EPYC).", "pydefect, finite-size charge corrections, 10 runs: 2 to 3 s each on 4 vCPUs, summing to 22 s.", "Its runs, timed or not, include those on the perfect crystal, and the semilocal search for the defect's structures."]}}